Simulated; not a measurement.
{"formula": "C17H15NNiO5S", "space_group": "P-1", "property": "band gap", "method": {"name": "HSE06, without phonons or spin–orbit coupling", "program": "dft", "known_error": "In our tests on 44 magnetic insulators of 3d metals, HSE06 missed the measured gap, mostly an edge of absorption, by 0.7 eV on average, and was usually too wide."}, "notes": ["Excitations within a partly filled d shell can absorb light far below this gap.", "Coordinates of k are in the reciprocal axes of the conventional cell.", "The remaining notes are on the crystal's structure and ground state.", "r²SCAN+rVV10 can choose the wrong magnetic order, or give one to a crystal that really has none."], "structure": {"cell": {"a": 8.46, "b": 9.79, "c": 10.606, "alpha": 72.25, "beta": 82.23, "gamma": 72.42}, "sites": [["N", "2i", 0.089, 0.1809, 0.3843], ["H", "2i", 0.0294, 0.6233, 0.5689], ["H", "2i", 0.0458, 0.9566, 0.6365], ["H", "2i", 0.0235, 0.6524, 0.8583], ["H", "2i", 0.0726, 0.9699, 0.905], ["H", "2i", 0.1215, 0.2321, 0.9687], ["H", "2i", 0.111, 0.0708, 0.2383], ["H", "2i", 0.1678, 0.9528, 0.3992], ["H", "2i", 0.2363, 0.2841, 0.444], ["H", "2i", 0.3056, 0.4777, 0.8898], ["H", "2i", 0.3182, 0.7761, 1.0077], ["H", "2i", 0.3184, 0.0878, 0.472], ["H", "2i", 0.3247, 0.209, 0.3095], ["H", "2i", 0.373, 0.9514, 0.222], ["H", "2i", 0.4363, 0.4166, 0.1063], ["H", "2i", 0.4012, 0.1852, 0.0549], ["Ni", "2i", 0.3814, 0.582, 0.5472], ["C", "2i", -0.0019, 0.3076, 0.9525], ["C", "2i", 0.0481, 0.7161, 0.5964], ["C", "2i", 0.0749, 0.662, 0.1675], ["C", "2i", 0.0845, 0.6271, 0.9495], ["C", "2i", 0.0802, 0.0539, 0.3445], ["C", "2i", 0.1947, 0.9878, 0.88], ["C", "2i", 0.2094, 0.1216, 0.7894], ["C", "2i", 0.2345, 0.5595, 0.1875], ["C", "2i", 0.2417, 0.5267, -0.0319], ["C", "2i", 0.2516, 0.1913, 0.4031], ["C", "2i", 0.3136, 0.493, 0.0874], ["C", "2i", 0.3331, 0.8781, 0.9368], ["C", "2i", 0.3293, 0.5256, 0.3065], ["C", "2i", 0.3678, 0.1424, 0.7519], ["C", "2i", 0.4017, 0.2795, 0.6557], ["C", "2i", 0.4899, 0.8996, 0.9007], ["C", "2i", 0.5063, 0.0297, 0.8079], ["O", "2i", 0.19, 0.7237, 0.608], ["O", "2i", 0.258, 0.5845, 0.3979], ["O", "2i", 0.31, 0.4054, 0.6626], ["O", "2i", 0.4733, 0.7428, 0.4233], ["O", "2i", 0.4761, 0.442, 0.3092], ["S", "2i", 0.0274, 0.2484, 0.7106]], "relaxed_in": "r²SCAN+rVV10", "starting_structure": "a measured one from the Crystallography Open Database"}, "values": {"band_gap_eV": 3.45, "gap_type": "indirect, but nearly direct", "valence_top_at": "zone-boundary point k = (0.5, 0.5, 0.5)", "conduction_bottom_at": "Γ", "least_direct_gap_eV": 3.47, "least_direct_gap_at": "zone-boundary point k = (0.5, 0.5, 0.5)"}, "ground_state": {"method": "r²SCAN+rVV10", "program": "dft", "energy_above_hull_meV_per_atom": 205, "band_gap_eV": 1.9, "magnetic_order": "antiferromagnetic"}, "notes_on_the_results": {"notes": ["The remaining notes are on the crystal's structure and ground state.", "Its volume ends 8% smaller and its cell's b ends 7% shorter than in the measured structure from which it began. The calculation leaves out thermal and zero-point expansion."]}, "run_times": {"this_property": ["HSE06 single point with band energies (80 atoms, 12 k-points, bands at 6 k-points, spin-polarised): 2.2 min on 32 vCPUs (AMD EPYC)."]}}